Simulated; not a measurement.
{"formula": "LaRuZn", "space_group": "P-62m", "property": "optical response and colour of a metal", "method": {"name": "r²SCAN", "program": "dft", "known_error": "In our tests on 21 metals, its reflectance near 633 nm missed the measured one by 4 percentage points in the median, but by 19 to 28 in copper, TiN and AuAl₂, and in an earlier test by 38 in VN."}, "notes": ["The spectrum is that of independent particles, without local fields or spin–orbit coupling. The free electrons' damping isn't calculated, but taken as 0.1 eV. The transitions between bands are smeared by 0.1 eV, and their lifetimes, which would smooth peaks and dips, are left out.", "A reflectance is a flat surface's at normal incidence, and the colour is that of its mirror reflection in daylight. They and ε are means over polarisations. The film is free-standing and has that mean ε, and the sunlight is AM1.5G. The sphere is far smaller than the wavelength, and a value for a range is a mean over photon energy.", "r²SCAN misplaces the f levels of La, so the transitions from or to them are unreliable.", "The lowest plasmon is taken as the first energy at which ε₁ rises through zero with an ε₂ under 2, or under 5 if that zero is sharp. The strongest peak of energy loss can lie far higher. Over 8 eV ε₁ often grazes zero, so the plasmon can be many eV wide, and another zero could have counted. Its energy hasn't been tested against measurement."], "structure": {"cell": {"a": 7.013, "c": 4.227}, "sites": [["La", "3f", 0.4174, 0, 0], ["Ru", "1a", 0, 0, 0], ["Ru", "2d", "1/3", "2/3", 0.5], ["Zn", "3g", 0.7704, 0, 0.5]], "relaxed_in": "r²SCAN", "starting_structure": "a calculated one from the Alexandria database"}, "values": {"unscreened_plasma_energy_of_free_electrons_eV": 2.64, "least_unscreened_plasma_energy_over_polarisations_eV": 2.09, "polarisation_of_plasmon_and_onset": "along c", "lowest_plasmon_eV": 13.01, "interband_onset_eV": null, "reflectance_percent": {"450 nm": 59, "550 nm": 65, "633 nm": 67, "650 nm": 67}, "permittivity_at_633_nm": {"ε1": -10, "ε2": 32}, "interband_ε2": {"0.5 eV": 54, "0.75 eV": 51, "1 eV": 63, "1.25 eV": 48, "1.5 eV": 42, "2 eV": 31, "3 eV": 15, "5 eV": 7.0}, "plasmonic_quality_−ε1/ε2_at_633_nm": 0.32, "colour_CIELAB": {"L*": 84, "a*": 1, "b*": 4, "C*": 5}, "sunlight_absorbed_by_an_opaque_piece_percent": 35, "daylight_through_a_10_nm_film_percent": 17, "width_of_hyperbolic_range_eV": 0.0, "absorption_of_a_small_sphere_in_water_um2_per_um3": {"400 to 700 nm": 13, "700 to 1350 nm": 3.1}, "mean_interband_ε2_from_800_to_2500_nm": 52}, "ground_state": {"method": "r²SCAN", "program": "dft", "energy_above_hull_meV_per_atom": 92, "magnetic_order": "none"}, "notes_on_the_results": {"notes": ["The free electrons' plasma energy is 2.64 eV (2.1 across c and 3.5 along c). The plasmon is given for light polarised along c, where the crystal conducts best. That polarisation's ε₁ first rises through zero at 0.52 eV, but with an ε₂ of 84 that is too damped to count as a plasmon. The lowest zero that is sharp, or has little loss, is the plasmon at 13.01 eV.", "For light polarised along c, the ε₂ of the transitions between bands is already over 1 at 0.3 eV, the lowest energy that is looked at, so no onset is given. A clear window, in which it stays under 1 just above the plasmon, is looked for only where the plasmon lies under 5 eV.", "At 633 nm, depending on the polarisation, it reflects 65% across c and 71% along c, a contrast of 6 points.", "The absorption of a small sphere of it in water has no strong, clear peak between 0.5 and 5 eV, but rises to 76 μm² per μm³ by 5 eV. The sphere's plasmon needs ε₁ near −3.5 and a small ε₂.", "From 1.17 eV to 1.65 eV, ε₁ is negative for one polarisation and positive for another, and that is the widest of several such stretches. But to count as hyperbolic it has to be larger in size than ε₂ in both, and no such range is 0.05 eV wide. Within that stretch it comes nearest at 1.28 eV, where ε is −5.6 + 47i across c and 10 + 41i along c."]}, "run_times": {"this_property": ["r²SCAN single point with independent-particle optics (9 atoms, 360 k-points, 163 bands, k·p interpolation between the k-points): 3.6 min on 4 vCPUs (Intel Xeon)."]}}